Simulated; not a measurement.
{"series": "added H (1/4 for each (1×1) cell), on bare bcc (110) faces of the class: metal", "what_changes": "the material, and with it the slab's cell and thickness", "about": "These values are gathered from the members' own records, and the series may have further members that aren't given here. A pair of members is compared in the methods that have both. The methods disagree on it if two put it in opposite orders, each by more than any stated margin, and it's otherwise too close to tell if one is within that margin. Signs are counted likewise. A percentage is null where the mean size is within the margin. Agreement between methods doesn't show that they're right.", "quantities": [{"quantity": "the mean energy of 1/2 H₂(g) → H(surface), in eV", "methods_and_checks": ["r²SCAN+rVV10, on the lowest structures that a search on learned potentials and DFT's relaxations found. A mean or a change counts from the starting surface. RPBE and rev-vdW-DF2 are single points on the r²SCAN+rVV10 structures and lattice, and of those only rev-vdW-DF2 has dispersion. The cell keeps the untreated lattice, so a modified layer can be strained. Energies have no zero-point, thermal or spin–orbit terms, and none is a barrier. Against measurements, r²SCAN+rVV10 overbound atoms on metals by a mean 12% of their bonds (28% for halogens), where RPBE erred by 5%, and its shifts of levels were off by 38%. Both missed our marks."], "members": [{"member": "bare Mo(110), at 3.6 per nm²", "note": "The added atoms lie on the surface, and break none of its back bonds.", "r²SCAN+rVV10": -0.83, "RPBE": -0.59, "rev-vdW-DF2": -0.71}, {"member": "bare Nb(110), at 3.3 per nm²", "note": "The added atoms lie on the surface, and break none of its back bonds.", "r²SCAN+rVV10": -1.1, "RPBE": -0.83, "rev-vdW-DF2": -0.95}, {"member": "bare W(110), at 3.5 per nm²", "note": "The added atoms lie on the surface, and break none of its back bonds.", "r²SCAN+rVV10": -0.88, "RPBE": -0.62, "rev-vdW-DF2": -0.74}], "agreement": {"margin": 0.03, "all methods": {"on_each_member's_sign": {"agree": 3, "disagree": 0}, "on_each_pair's_order": {"agree": 2, "disagree": 0, "too_close_to_tell": 1}}, "RPBE against r²SCAN+rVV10": {"on_each_member's_sign": {"agree": 3, "disagree": 0}, "on_each_pair's_order": {"agree": 2, "disagree": 0, "too_close_to_tell": 1}, "mean_difference": 0.257, "mean_absolute_difference_as_percent_of_the_mean_size": 27.4, "mean_absolute_difference_in_changes_between_members_as_percent_of_their_mean_size": 11.1}, "rev-vdW-DF2 against r²SCAN+rVV10": {"on_each_member's_sign": {"agree": 3, "disagree": 0}, "on_each_pair's_order": {"agree": 2, "disagree": 0, "too_close_to_tell": 1}, "mean_difference": 0.137, "mean_absolute_difference_as_percent_of_the_mean_size": 14.6, "mean_absolute_difference_in_changes_between_members_as_percent_of_their_mean_size": 11.1}}}, {"quantity": "the change of the work function, in eV", "methods_and_checks": ["r²SCAN+rVV10, on the lowest structures that a search on learned potentials and DFT's relaxations found. A mean or a change counts from the starting surface. RPBE and rev-vdW-DF2 are single points on the r²SCAN+rVV10 structures and lattice, and of those only rev-vdW-DF2 has dispersion. The cell keeps the untreated lattice, so a modified layer can be strained. Energies have no zero-point, thermal or spin–orbit terms, and none is a barrier. Against measurements, r²SCAN+rVV10 overbound atoms on metals by a mean 12% of their bonds (28% for halogens), where RPBE erred by 5%, and its shifts of levels were off by 38%. Both missed our marks."], "members": [{"member": "bare Mo(110), at 3.6 per nm²", "r²SCAN+rVV10": -0.01, "RPBE": 0.02, "rev-vdW-DF2": 0.02}, {"member": "bare Nb(110), at 3.3 per nm²", "r²SCAN+rVV10": -0.1, "RPBE": -0.08, "rev-vdW-DF2": -0.06}, {"member": "bare W(110), at 3.5 per nm²", "r²SCAN+rVV10": -0.11, "RPBE": -0.08, "rev-vdW-DF2": -0.07}], "agreement": {"margin": 0.03, "all methods": {"on_each_member's_sign": {"agree": 2, "disagree": 0, "too_close_to_tell": 1}, "on_each_pair's_order": {"agree": 2, "disagree": 0, "too_close_to_tell": 1}}, "RPBE against r²SCAN+rVV10": {"on_each_member's_sign": {"agree": 2, "disagree": 0, "too_close_to_tell": 1}, "on_each_pair's_order": {"agree": 2, "disagree": 0, "too_close_to_tell": 1}, "mean_difference": 0.0267, "mean_absolute_difference_as_percent_of_the_mean_size": 36.4, "mean_absolute_difference_in_changes_between_members_as_percent_of_their_mean_size": 10.0}, "rev-vdW-DF2 against r²SCAN+rVV10": {"on_each_member's_sign": {"agree": 2, "disagree": 0, "too_close_to_tell": 1}, "on_each_pair's_order": {"agree": 2, "disagree": 0, "too_close_to_tell": 1}, "mean_difference": 0.0367, "mean_absolute_difference_as_percent_of_the_mean_size": 50.0, "mean_absolute_difference_in_changes_between_members_as_percent_of_their_mean_size": 10.0}}}]}